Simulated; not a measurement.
{"formula": "HfCoSb", "space_group": "F-43m", "property": "point defect", "of": {"defect": "Ge on Sb's site"}, "method": {"name": "r²SCAN supercell at one k-point, searched from several starting structures in PBEsol, corrected for its size, and set against HSE06's band edges", "program": "VASP 6.6.1, with our DFT code for the band edges and the permittivity, and pydefect 0.10.1 for the correction", "known_error": "Twenty-four acceptors' levels were 0.26 eV from measured ones on average, and mostly too deep; formation energies were 0.5 eV off for Schottky and Frenkel pairs, nearly all in halides, and a like calculation of neutral oxygen vacancies was 0.8 eV off."}, "notes": ["Charges from +1 to −1 were calculated, in a supercell of 48 atoms whose images lie 10.4 Å apart. There, at one mean-value k-point, away from Γ, VASP relaxed eight defect structures with PBEsol, and then, with r²SCAN, the best at each charge that the defect held. A relaxation stops, often at its first step in the second functional, once it is predicted to gain under 4 meV more in the first or 8 meV in the second, and that gain is counted. One that runs out of steps may have up to 50 meV left. The size correction (after Kumagai and Oba) uses a static permittivity of 24.", "This method can miss carriers that trap themselves on low-spin Co in its oxides, so it may miss one on Co here, and a shallow level may in truth be deep.", "Only the nearest neighbours are listed, so longer bonds may be left out. HSE06 may make the gap of a non-magnetic compound of Co far too wide, as it does pyrite's by over 1 eV, so levels may lie nearer one edge or both than is given. The edges' error also passes into the formation energies of charged states, and of those with a shallow or localised carrier.", "The remaining notes are on the crystal's structure and ground state.", "The gap in r²SCAN is typically 20 to 30% too narrow, by our tests."], "structure": {"cell": {"a": 6.028}, "sites": [["Hf", "4a", 0, 0, 0], ["Co", "4c", 0.25, 0.25, 0.25], ["Sb", "4b", 0.5, 0.5, 0.5]], "relaxed_in": "r²SCAN", "starting_structure": "a calculated one from the Open Quantum Materials Database"}, "values": {"host_band_gap_eV": 1.48, "stable_charges": [0, -1], "transition_levels": [{"charges": "0/-1", "above_valence_band_eV": 0.03, "below_conduction_band_eV": 1.45, "kind": "shallow acceptor"}], "formation_energy_with_fermi_level_at_valence_band_top_eV": {"0": 0.89, "-1": 0.92}, "formation_energy_with_fermi_level_in_mid_gap_eV": 0.18, "growth_for_these_energies": {"favours_the_defect": "most", "chemical_potentials_from_elements_at_0_K_eV": {"Ge": 0.0, "Sb": -0.19}, "in_equilibrium_with": ["solid HfCoGe from the Materials Project"]}}, "ground_state": {"method": "r²SCAN", "program": "our DFT code", "energy_above_hull_meV_per_atom": 0, "magnetic_order": "none"}, "notes_on_the_results": {"notes": ["Aligned by the mean electrostatic potential, HSE06's valence-band top lies 0.15 eV below r²SCAN's, and its conduction-band bottom 0.03 eV above r²SCAN's, whose gap is 1.30 eV with the supercell's settings. These values leave out spin–orbit coupling, which narrows the ground state's gap by 0.03 eV. Unless it is said below, a deep level stays put while those edges move, so its depth changes by that edge's shift.", "The level (0/−1) is shallow: no deeper state of its hole was found by a search that began in PBEsol, and a hydrogen-like model with a calculated band mass of 1.2 free-electron masses binds it by roughly 0.027 eV.", "At a charge of −1, it has 4 Co at 2.59 Å and 6 Hf at 2.94 Å, where Sb had 4 Co at 2.61 Å and 6 Hf at 3.01 Å.", "With the Fermi level less than 0.56 eV below the conduction-band bottom its energy is below zero, so it would form until it had pushed the Fermi level back."]}, "run_times": {"this_property": ["Our DFT code, r²SCAN single point (3 atoms, 6×6×6 k-mesh): 4 s on 4 vCPUs (Intel Xeon).", "Our DFT code, HSE06 single point with band energies (3 atoms, 7×7×7 k-mesh, bands at 4 k-points): 31 s on 16 vCPUs (Intel Xeon).", "Our DFT code, r²SCAN single point with band energies (3 atoms, 7×7×7 k-mesh, bands at 4 k-points): 3 s on 4 vCPUs (Intel Xeon).", "Our DFT code, r²SCAN DFPT Γ-point phonons, permittivity and Born charges with their ground state (3 atoms, 7×7×7 k-mesh, further k-points of its own for the field's response): 13 s on 4 vCPUs (AMD EPYC).", "pydefect, finite-size charge corrections, 7 runs: 1 to 3 s each on 4 vCPUs, summing to 14 s.", "Its runs, timed or not, include those on the perfect crystal, and any on an element, but not those behind its hull of competing phases."]}}